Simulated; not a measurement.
{"formula": "C6H6CuN8O4", "space_group": "P2_1/c", "property": "surface energy and band edges", "of": {"face": "(1 0 -1)", "termination": "OH, with N at 0.16 Å beneath it as cut"}, "method": {"name": "r²SCAN+rVV10 on a slab, with HSE06 for the band edges that are marked so", "program": "dft", "known_error": "Magnets with a gap are untested, and on ten faces of other crystals ionisation energies were on average 0.8 eV too low in r²SCAN and 0.4 eV off in HSE06, and up to 1.7 and 1.1 too low."}, "notes": ["The slab was started in the crystal's magnetic order, and no other was tried at the face.", "The band edges are the crystal's own, and leave out the face's states in the gap.", "Layers, chains or molecules can stay where the learned potential left them, with forces under the limit, so the outer atoms' moves are unsure.", "The moments are sizes, for each element's outermost atoms, however deep those lie. Each is within a sphere whose radius is about 0.4 of its atom's shortest bond, so a change in that bond at the face changes the value by that alone.", "The cut parts a slightly buckled plane of atoms, and a face that ends in the whole plane can have very different values.", "The cut breaks 3.6 N–N (1.35 Å), 1.8 C–C (1.53 Å) and 1.8 C–H (1.09 Å) bonds per nm², for the two new faces together.", "The slab's atoms weren't shaken in DFT, so any distortion that orders the orbitals at the face may have been missed. In our tests with a U on six faces whose ions have a choice of orbitals, shaking lowered two surface energies, by 12 and 23%.", "The slab is bare and stoichiometric. A learned potential (PET-OMat) chose its cut and starting positions, from which r²SCAN+rVV10 relaxed it, with its middle held. A reconstruction may have been missed.", "The remaining notes are on the crystal's structure and ground state.", "Without a U, the gap in r²SCAN+rVV10 of a compound with moments on an open d shell can be several times too narrow.", "r²SCAN+rVV10 can choose the wrong magnetic order, or give one to a crystal that really has none."], "caution": "Some of these results are doubtful; see the notes after them.", "structure": {"cell": {"a": 4.682, "b": 11.796, "c": 9.11, "beta": 101.73}, "sites": [["Cu", "2a", 0, 0, 0], ["C", "4e", 0.1835, 0.2188, 0.0435], ["C", "4e", 0.3212, 0.1718, 0.4986], ["C", "4e", 0.3282, 0.6119, 0.7704], ["O", "4e", 0.0827, 0.2154, 0.1582], ["O", "4e", 0.1822, 0.1385, 0.9498], ["N", "4e", 0.2768, 0.0108, 0.6654], ["N", "4e", 0.3237, 0.5303, 0.6709], ["N", "4e", 0.4271, 0.1001, 0.6273], ["N", "4e", 0.4294, 0.5309, 0.2868], ["H", "4e", 0.1612, 0.6752, 0.7738], ["H", "4e", 0.1579, 0.1246, 0.4194], ["H", "4e", 0.5019, 0.1917, 0.4443]], "relaxed_in": "r²SCAN+rVV10", "starting_structure": "a measured one from the Crystallography Open Database", "slab": {"atoms": 250, "thickness_A": 22.3, "surface_cell": {"a": 9.36, "b": 11.8, "gamma": 90.0}}}, "values": {"surface_energy_J_per_m2": 0.29, "ionisation_energy_eV": 6.13, "electron_affinity_eV": 4.23, "ionisation_energy_hse06_eV": 7.3, "electron_affinity_hse06_eV": 3.07, "gap_at_face_eV": 1.68, "empty_surface_states_below_conduction_bottom_eV": 0.22, "tensile_surface_stress_averaged_over_directions_N_per_m": 0.1, "outer_atoms_move_out_from_slab_middle_A": {"O": 0.06, "H": 0.29}, "moment_within_spheres_of_topmost_atoms_μB": {"Cu": 0.65}, "their_moment_within_spheres_in_the_crystal_μB": {"Cu": 0.66}}, "ground_state": {"method": "r²SCAN+rVV10", "program": "dft", "energy_above_hull_meV_per_atom": 303, "magnetic_order": "ferromagnetic", "kind_of_order_is_decided_in_this_method": false}, "notes_on_the_results": {"notes": ["Relaxing forms new C–H bonds of 1.11 Å in place of severed ones.", "It moves H atoms by up to 2.6 Å, so the values are of a face that has rearranged, and may no longer end as it was cut.", "The remaining notes are on the crystal's structure and ground state.", "Its volume ends 6% smaller than in the measured structure from which it began. The calculation leaves out thermal and zero-point expansion.", "The magnetic order is undecided, since the lowest states are too close to rank with confidence."]}, "run_times": {"this_property": ["The learned potential PET-OMat, first guess at the structure, which DFT may not use (50 atoms): 17 s on 4 vCPUs (Intel Xeon).", "The learned potential PET-OMat, screening and relaxations of candidate slabs, 6 runs: from 9 s (at most 96 atoms) to 30 min (at most 200 atoms, 13 faces) on 16 vCPUs, summing to 52 min.", "r²SCAN+rVV10 relaxation in a fixed cell, 8 runs (spin-polarised, cell with vacuum): from 2.8 min (100 atoms, 8 k-points, 13 steps) to 9.7 min (150 atoms, 4 k-points, 18 steps) on 16 vCPUs, summing to 51 min.", "r²SCAN+rVV10 single point, 16 runs (spin-polarised): from 14 s (50 atoms, 28 k-points) to 4.3 min (250 atoms, 9 k-points, cell with vacuum) on 16 vCPUs (AMD EPYC), summing to 24 min.", "r²SCAN+rVV10 single point with band energies, 5 runs (spin-polarised): from 10 s (50 atoms, 20 k-points, bands at 1 k-point) to 8.7 min (250 atoms, 6 k-points, bands at 12 k-points, cell with vacuum) on 16 vCPUs (AMD EPYC), summing to 26 min.", "HSE06 single point with band energies (50 atoms, 20 k-points, bands at 2 k-points, spin-polarised): 65 s on 16 vCPUs (AMD EPYC).", "HSE06 single point, 4 runs (spin-polarised, cell with vacuum): from 8.3 min (100 atoms, 8 k-points) to 19 min (150 atoms, 4 k-points) on 16 vCPUs, summing to 48 min.", "Together these used 54 vCPU-hours.", "These runs were for 4 cuts of its faces together."]}}